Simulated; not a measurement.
{"formula": "HfTiCoRh", "space_group": "F-43m", "property": "optical response and colour of a metal", "method": {"name": "r²SCAN", "program": "dft", "known_error": "In our tests on 21 metals, its reflectance near 633 nm missed the measured one by 4 percentage points in the median, but by 19 to 28 in copper, TiN and AuAl₂, and in an earlier test by 38 in VN."}, "notes": ["The spectrum is that of independent particles, without local fields or spin–orbit coupling. The free electrons' damping isn't calculated, but taken as 0.1 eV. The transitions between bands are smeared by 0.1 eV, and their lifetimes, which would smooth peaks and dips, are left out.", "A reflectance is a flat surface's at normal incidence, and the colour is that of its mirror reflection in daylight. They and ε are means over polarisations. The film is free-standing and has that mean ε, and the sunlight is AM1.5G. The sphere is far smaller than the wavelength, and a value for a range is a mean over photon energy.", "These are the figures of the magnetic order that is given, and can change much with that order. The plasma energy and colour can be far off if the moments are false.", "The lowest plasmon is taken as the first energy at which ε₁ rises through zero with an ε₂ under 2, or under 5 if that zero is sharp. The strongest peak of energy loss can lie far higher. Over 8 eV ε₁ often grazes zero, so the plasmon can be many eV wide, and another zero could have counted. Its energy hasn't been tested against measurement.", "The remaining notes are on the crystal's structure and ground state.", "r²SCAN puts the magnetic metals Cr, Fe and Co too low in energy beside many of their compounds, so one that has been made can seem unstable, most of all where that element is among its competing phases.", "r²SCAN can give a metal moments that are too large, or that the real one lacks, and can choose the wrong order."], "structure": {"cell": {"a": 6.281}, "sites": [["Hf", "4a", 0, 0, 0], ["Ti", "4b", 0.5, 0.5, 0.5], ["Co", "4c", 0.25, 0.25, 0.25], ["Rh", "4d", 0.75, 0.75, 0.75]], "relaxed_in": "r²SCAN", "starting_structure": "a calculated one from the Alexandria database"}, "values": {"unscreened_plasma_energy_of_free_electrons_eV": 4.08, "lowest_plasmon_eV": 14.44, "interband_onset_eV": null, "reflectance_percent": {"450 nm": 45, "550 nm": 45, "633 nm": 49, "650 nm": 48}, "permittivity_at_633_nm": {"ε1": 4.9, "ε2": 19}, "interband_ε2": {"0.5 eV": 73, "0.75 eV": 41, "1 eV": 27, "1.25 eV": 20, "1.5 eV": 18, "2 eV": 18, "3 eV": 16, "5 eV": 16}, "colour_CIELAB": {"L*": 74, "a*": 2, "b*": 1, "C*": 3}, "sunlight_absorbed_by_an_opaque_piece_percent": 46, "daylight_through_a_10_nm_film_percent": 27, "absorption_of_a_small_sphere_in_water_um2_per_um3": {"400 to 700 nm": 13, "700 to 1350 nm": 6.7}, "mean_interband_ε2_from_800_to_2500_nm": 33}, "ground_state": {"method": "r²SCAN", "program": "dft", "energy_above_hull_meV_per_atom": 97, "magnetic_order": "ferromagnetic"}, "notes_on_the_results": {"notes": ["The mean ε₁ first rises through zero at 1.40 eV, but with an ε₂ of 19 that is too damped to count as a plasmon. The lowest zero that is sharp, or has little loss, is the plasmon at 14.44 eV.", "Up to 8 eV, the mean ε₂ of the transitions between bands has a local peak of 18 at 4.9 eV. It is already over 1 at 0.3 eV, the lowest energy that is looked at, so no onset is given. A clear window, in which it stays under 1 just above the plasmon, is looked for only where the plasmon lies under 5 eV.", "Between 0.5 and 5 eV, a small sphere of it in water absorbs with its most prominent peak at 4.52 eV, where its cross-section for each volume is 33 μm² per μm³ and ε is 1.1 + 13i. The sphere's plasmon needs ε₁ near −3.5 and a small ε₂."]}, "run_times": {"this_property": ["r²SCAN single point with independent-particle optics (4 atoms, 16×16×16 k-mesh, 78 bands, k·p interpolation between the k-points, spin-polarised): 2.5 min on 4 vCPUs (Intel Xeon)."]}}